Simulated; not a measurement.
{"formula": "Sr2Ag6Sn", "space_group": "P-3m1", "property": "plasma frequency and Fermi velocity", "method": {"name": "r²SCAN", "program": "The DFT code and BoltzTraP2 26.3.1", "known_error": "In our tests on 28 metals, its plasma frequencies missed the measured ones by 13% in the median and were mostly too high, most of all in the magnets Fe and FeSn, at 1.7 and 2.6 times the measured."}, "notes": ["BoltzTraP2 interpolated the bands from 885 irreducible k-points. The sums over the Fermi surface are at 300 K, without spin–orbit coupling. The plasma frequency is Drude's, unscreened. All electrons are taken to have one mean free path λ, which isn't calculated. Correlations that make electrons heavier are left out."], "values": {"plasma_frequency_eV": 3.98, "rms_fermi_velocity_1e5_m_per_s": 6.02, "resistivity_times_mean_free_path_1e-16_ohm_m2": 21.3, "lowest_plasma_frequency_eV": 3.79, "highest_plasma_frequency_eV": 4.35, "resistivity_times_mean_free_path_along_best_axis_1e-16_ohm_m2": 18.5, "resistivity_times_mean_free_path_along_worst_axis_1e-16_ohm_m2": 22.9}, "structure": {"cell": {"a": 6.083, "c": 6.487}, "sites": [["Sr", "2d", "1/3", "2/3", 0.1504], ["Ag", "6i", 0.1784, 0.8216, 0.6602], ["Sn", "1a", 0, 0, 0]], "relaxed_in": "r²SCAN", "starting_structure": "a calculated one from the Alexandria database"}, "ground_state": {"method": "r²SCAN", "program": "dft", "energy_above_hull_meV_per_atom": 66, "magnetic_order": "none"}, "notes_on_the_results": {"notes": ["The plasma frequency is 3.79 eV in the ab plane and 4.35 along c, with a root mean square of 3.98. On their own k-mesh, these sums have 0.39 states per eV and atom at the Fermi level.", "The resistivity times λ is 22.9 × 10⁻¹⁶ Ω m² in the ab plane and 18.5 along c, with a harmonic mean of 21.3."]}, "run_times": {"this_property": ["r²SCAN single point with band energies (9 atoms, 288 k-points, bands at 55 k-points): 25 s on 4 vCPUs (AMD EPYC).", "r²SCAN single point with band energies, 6 runs (9 atoms, 288 k-points): from 13 s (bands at 131 k-points) to 22 s (bands at 320 k-points) on 16 vCPUs (AMD EPYC), summing to 1.8 min.", "BoltzTraP2, band interpolation and Boltzmann transport, 4 runs (9 atoms, 4 bands): from 6 s (55 irreducible k-points) to 10 s (885 irreducible k-points) on 4 vCPUs (AMD EPYC), summing to 28 s.", "Together these used 33 vCPU-minutes."]}}